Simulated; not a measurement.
{"formula": "DyAl2Si2", "space_group": "P-3m1", "property": "orbital make-up of the electronic states", "method": {"name": "r²SCAN, with Löwdin's projections of the states", "program": "our DFT code", "known_error": "In our tests on 61 crystals, our DFT code and VASP agreed within 0.05 eV on a centre and 1 point on a share nine times in ten, but another choice of orbitals often changes a share by 10 to 60% of itself, and typically moves a centre by 0.1 eV, or by 0.3 for an early metal's d and 0.7 for a metal's p."}, "notes": ["Our DFT code projects the states on free atoms' orbitals, made orthogonal by Löwdin's method, and our own script averages over energy, so counts and shares are approximate.", "A shell's centre is the mean energy of the middle 80% of its filled states, over all its element's atoms, and its marks are the means around their 10% and 90% points. Its count includes its share of the bonds, so a formally empty shell has one too.", "Energies are from the Fermi level, and states are counted down to −17 eV. A shell may have gaps between its marks, so its centre is a mean and needn't be a level. Weight in a distant band can pull a mark far out, and the centre too.", "Densities of states are of both spins, and are converged to about 5%, except beside narrow peaks and in dips. Those at the Fermi level are averaged over about 0.1 eV, so beside a steep edge they take in its tail.", "The rest of the states lies in shells that aren't named, such as most elements' outer s, or in no orbital, as between the atoms. Most metals' empty p shells aren't projected on, so their neighbours' counts and shares take in part of that weight.", "The d shell of Dy is wide enough to take in part of the neighbours' states, so its weight in the filled states and at the Fermi level can be too high.", "The remaining notes are on the crystal's structure and ground state.", "Dy is calculated as trivalent, with its 4f electrons held in the core, so their moment and levels are left out. Its PAW file is pslibrary's, regenerated with an added f projector that was set by agreement with VASP."], "structure": {"cell": {"a": 4.173, "c": 6.592}, "sites": [["Dy", "1a", 0, 0, 0], ["Al", "2d", "1/3", "2/3", 0.3571], ["Si", "2d", "1/3", "2/3", 0.7396]], "relaxed_in": "r²SCAN", "starting_structure": "a measured one from the Crystallography Open Database"}, "values": {"filled_shells": {"Dy 5d": {"electrons_per_atom": 2.3, "centre_eV": -3.11, "lower_mark_eV": -7.6, "upper_mark_eV": -0.5}, "Al 3p": {"electrons_per_atom": 1.9, "centre_eV": -5.08, "lower_mark_eV": -9.8, "upper_mark_eV": -1.9}, "Si 3p": {"electrons_per_atom": 3.2, "centre_eV": -3.61, "lower_mark_eV": -6.4, "upper_mark_eV": -1.7}}, "states_at_the_fermi_level_per_eV_per_atom": 0.3, "mean_states_per_eV_per_atom_in_ranges_from_the_fermi_level": {"−1.5 to 0 eV": 0.18, "−0.3 to 0 eV": 0.25, "0 to 0.3 eV": 0.39, "0 to 1.5 eV": 0.46}, "shares_at_the_fermi_level_percent": {"Dy 5d": 45, "Al 3p": 17, "Si 3p": 13, "the rest": 25}, "states_at_the_fermi_level_per_eV_per_atom_of_its_element": {"Dy 5d": 0.68, "Al 3p": 0.13, "Si 3p": 0.1}}, "ground_state": {"method": "r²SCAN", "program": "our DFT code", "energy_above_hull_meV_per_atom": 0, "magnetic_order_without_4f_moments": "none"}, "notes_on_the_results": {"notes": ["Within 1.5 eV of the Fermi level the density of states, per eV and atom and averaged over about 0.1 eV, is highest (0.73) at the upper end of that range. Within 1.5 eV of the Fermi level it is lowest (0.14) at −1.25 eV."]}, "run_times": {"this_property": ["Our DFT code, r²SCAN single point with density of states (5 atoms, 600 k-points, 3,240-point k-mesh for the density of states): 20 s on 4 vCPUs (AMD EPYC)."]}}